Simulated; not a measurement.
{"material": "amorphous SiO₂/largely crystalline HfO₂ with an oxide layer of 50% Sn and 50% Sr", "family": "dipole layers between amorphous silica and largely crystalline hafnia", "design": {"dopant": "Sr", "codopant": "Sn", "share": 50}, "added_cations_1e14_per_cm2": {"Sn": 3.63, "Sr": 3.63}, "method": "Learned potentials made this structure. NEP89 quenched the two films, and PET-MAD relaxed them, and then, with every mass set to 25 u, melted the middle of the stack at 5000 K, held it at 3200 K for 4.5 ps, cooled it to 1400 K in 9 ps and then to 100 K, and relaxed it. r²SCAN at 500 eV (PAW, Γ point, dipole correction) then relaxed it for up to 12 steps, towards 0.12 eV/Å. Atoms tagged 0 stayed where the potentials put them, and those tagged 2 moved as one body. The undoped stacks' and crystalline oxides' values were calculated beforehand in the DFT code, with the same PAW files. A threshold shift is the vacuum step of a blank, which is the same stack with a layer of HfO₂, less this stack's.", "check_against_measurements": "This method missed its check: for six elements, differences between mean shifts were 0.32 V off, where 0.25 was allowed and predicting no change gives 0.44. That supports a large change's direction, and not its size. The other quantities are unchecked. No measured shift was compared for Sn. Measured with Sr alone, in other stacks: the most negative of five caps of unknown dose (Kirsch et al., Applied Physics Letters, 2008), whose shifts were 0.25 to 0.6 V in size (Sivasubramani et al., VLSI Symposium 2007).", "limits": "There is no silicon channel, gate metal or fixed charge, and the layer was put at the interface by hand. The potentials have no explicit long-range electrostatics. PET-MAD's energies favour large dipoles more than r²SCAN's do, so it probably exaggerates differences between layers. The slab's free faces can set its gap. The melt's height is fixed by an assumed volume for each oxide, which the added thickness mostly repeats.", "note": "This is one small glass. Its step scatters from glass to glass by 0.6 to 1.2 V, depending on the layer, so only the mean of many is a prediction. A state's shares are as the DFT code divides it among the atoms, and another division would give other shares.", "zero_of_the_shifts": "The blank only adds HfO₂ to HfO₂, which should shift nothing, yet its vacuum step lies 0.26 ± 0.05 V from that of the stack with no layer, for an unknown cause. So the zero of these shifts is unsure by about that much, and those from the blank were mostly more negative than the measured ones.", "threshold_shift_of_all_cells_V": {"mean": -0.624, "standard_error": 0.077, "cells": 123, "mean_from_the_stack_with_no_layer": -0.378}, "r2SCAN": {"vacuum_step_hafnia_less_silica_eV": -0.418, "slab_gap_eV": 3.228, "highest_filled_state_shares": {"Si": 0.02, "O": 0.95, "Hf": 0.02, "Sn": 0.0, "Sr": 0.0}, "lowest_empty_state_shares": {"Si": 0.03, "O": 0.59, "Hf": 0.08, "Sn": 0.28, "Sr": 0.02}, "threshold_shift_V": -1.001, "largest_force_left_eV_per_angstrom": 0.116, "dopants": {"Sn": {"effective_coordination_number": 5.27, "oxygen_bond_angstrom": 2.033, "share_of_its_oxygens_on_Si": 0.28, "share_of_its_oxygens_on_Hf": 0.67}, "Sr": {"effective_coordination_number": 6.14, "oxygen_bond_angstrom": 2.558, "share_of_its_oxygens_on_Si": 0.71, "share_of_its_oxygens_on_Hf": 0.48}}, "Si_O_Si_bridges": 41, "oxygens_on_one_Si": 15, "O_O_bonds": 0}, "structure_from_the_learned_potentials": {"cell_angstrom": [10.5, 10.5, 29.0], "elements": "Si O O Si Si Si Si O O Si Si O Si O O O O O O Si O O Si O O O O Si O Si O Si O O O O O O Si O O O Si O Si O Si Si O Si O Si Si O O Si O O O O O O O Si O Si O O O O O O O O O Hf Hf Hf O O O Hf O Hf O Hf O Hf Hf Hf O O O Hf O O Hf Hf O O Hf Hf O O O Hf O O Hf O O Hf O O O O O Hf Hf O O Hf O O Hf O O Hf Hf O O O O O O O O O O O Hf O O O Sn O O Sr O O O O Sr Sn Sr O Sr O Sn Sn O O O O", "tags": "00011000001101010111011001100101111101110100111110001101111001001010101012121222221222212211211211212121112211121121212211221222211121121121112211111111111111111111", "positions_angstrom": [[0.76, 0.581, 5.82], [4.452, 4.374, 7.986], [8.65, 3.185, 6.709], [3.52, 0.538, 16.44], [8.79, 4.548, 10.31], [4.683, 7.5, 6.519], [5.706, 1.906, 5.912], [0.191, 9.733, 6.526], [2.17, 0.05, 5.167], [8.631, 1.666, 6.12], [6.44, 6.098, 10.244], [4.91, 6.348, 9.927], [9.533, 9.768, 7.669], [10.276, 3.17, 18.105], [4.379, 6.017, 5.906], [9.158, 5.901, 11.146], [1.183, 1.844, 6.745], [2.572, 8.178, 13.088], [0.989, 4.279, 10.913], [0.288, 2.964, 11.551], [5.341, 3.475, 5.648], [5.463, 10.359, 9.632], [2.389, 5.094, 11.024], [3.704, 10.429, 7.422], [3.813, 7.754, 7.875], [6.621, 9.583, 11.793], [4.034, 10.275, 11.996], [9.352, 4.511, 7.312], [2.787, 3.875, 6.009], [8.323, 6.691, 12.299], [4.206, 8.718, 5.529], [8.049, 3.425, 16.188], [10.155, 10.084, 9.103], [8.322, 6.066, 13.749], [9.155, 3.285, 11.305], [8.777, 8.234, 12.338], [7.197, 1.58, 5.369], [6.728, 6.62, 11.778], [3.576, 3.404, 9.05], [7.139, 4.606, 10.158], [8.646, 0.603, 7.362], [3.549, 3.982, 10.574], [1.56, 3.396, 6.956], [2.054, 3.38, 8.502], [3.61, 7.288, 9.502], [9.221, 4.493, 15.763], [2.552, 9.349, 11.922], [5.471, 0.162, 11.268], [3.489, 8.423, 10.619], [7.62, 7.162, 7.668], [9.89, 1.242, 5.126], [4.726, 0.668, 8.452], [8.169, 9.722, 12.338], [7.815, 8.388, 19.252], [8.622, 8.436, 7.665], [0.101, 0.068, 10.567], [7.282, 6.997, 9.218], [3.934, 1.84, 9.296], [2.257, 1.406, 16.957], [9.582, 4.357, 8.909], [0.354, 4.46, 6.677], [9.205, 0.103, 11.458], [4.675, 0.869, 5.192], [4.265, 4.461, 6.361], [0.641, 1.615, 10.688], [3.661, 10.243, 5.797], [2.393, 6.222, 9.83], [8.454, 5.859, 7.084], [1.281, 9.521, 10.863], [5.608, 1.663, 7.529], [5.783, 1.616, 11.836], [6.298, 7.531, 6.781], [2.204, 6.466, 18.839], [6.644, 1.536, 23.871], [9.698, 8.533, 15.164], [5.206, 1.535, 22.346], [4.798, 3.4, 15.975], [10.462, 5.03, 22.341], [6.319, 10.284, 22.059], [9.089, 5.029, 23.81], [3.793, 6.79, 21.866], [10.456, 1.534, 22.342], [8.633, 2.016, 15.51], [5.204, 8.536, 22.351], [3.791, 10.288, 21.863], [7.792, 10.283, 23.443], [9.051, 3.275, 21.858], [3.939, 6.932, 19.743], [7.794, 6.782, 23.444], [7.795, 3.28, 23.441], [5.629, 8.575, 15.721], [3.785, 6.631, 15.176], [3.833, 8.54, 23.823], [1.084, 1.641, 18.718], [6.662, 3.673, 15.282], [9.045, 6.785, 21.859], [4.068, 10.305, 19.762], [8.92, 10.242, 19.639], [1.392, 8.535, 23.87], [4.967, 7.343, 17.996], [2.542, 6.785, 23.448], [8.656, 3.21, 19.506], [6.328, 3.283, 22.05], [10.264, 1.522, 20.239], [5.097, 1.543, 20.212], [3.943, 3.185, 19.707], [1.078, 3.282, 22.05], [6.65, 5.031, 23.871], [1.291, 9.088, 14.611], [1.534, 4.81, 16.386], [5.082, 8.583, 20.288], [2.544, 3.282, 23.445], [4.604, 1.486, 15.674], [3.166, 9.852, 15.364], [1.071, 6.784, 22.057], [4.211, 10.178, 17.667], [1.069, 10.286, 22.057], [8.866, 6.617, 19.764], [2.54, 10.286, 23.447], [9.085, 8.534, 23.814], [3.343, 3.761, 14.645], [6.828, 8.273, 17.363], [3.835, 1.535, 23.82], [3.8, 3.281, 21.862], [3.844, 8.114, 16.498], [6.32, 6.785, 22.06], [1.398, 5.032, 23.871], [10.456, 8.535, 22.343], [5.211, 5.032, 22.347], [7.659, 3.335, 17.716], [1.782, 10.418, 13.067], [2.662, 1.236, 19.783], [9.041, 10.285, 21.857], [4.644, 5.072, 20.194], [7.908, 9.987, 17.174], [6.645, 8.534, 23.874], [10.323, 5.058, 20.13], [0.338, 0.281, 15.262], [1.392, 1.538, 23.872], [7.854, 1.354, 19.582], [0.989, 8.309, 18.528], [4.544, 3.535, 17.846], [3.838, 5.033, 23.816], [9.085, 1.529, 23.816], [2.275, 5.499, 14.567], [0.089, 10.249, 18.353], [8.009, 10.495, 13.755], [7.578, 2.457, 13.162], [0.69, 6.704, 14.466], [1.745, 8.292, 16.629], [2.652, 8.797, 19.502], [10.245, 8.417, 20.21], [4.98, 7.81, 13.289], [0.92, 4.972, 18.319], [0.592, 2.7, 15.458], [10.17, 6.669, 18.05], [3.183, 1.995, 12.775], [2.743, 5.47, 12.545], [8.939, 10.419, 15.568], [9.379, 6.511, 15.429], [2.065, 3.535, 19.133], [7.758, 5.035, 19.765], [0.713, 2.842, 13.07], [7.835, 6.854, 16.633]]}, "structure_after_r2SCAN": {"cell_angstrom": [10.5, 10.5, 29.0], "elements": "Si O O Si Si Si Si O O Si Si O Si O O O O O O Si O O Si O O O O Si O Si O Si O O O O O O Si O O O Si O Si O Si Si O Si O Si Si O O Si O O O O O O O Si O Si O O O O O O O O O Hf Hf Hf O O O Hf O Hf O Hf O Hf Hf Hf O O O Hf O O Hf Hf O O Hf Hf O O O Hf O O Hf O O Hf O O O O O Hf Hf O O Hf O O Hf O O Hf Hf O O O O O O O O O O O Hf O O O Sn O O Sr O O O O Sr Sn Sr O Sr O Sn Sn O O O O", "tags": "00011000001101010111011001100101111101110100111110001101111001001010101012121222221222212211211211212121112211121121212211221222211121121121112211111111111111111111", "positions_angstrom": [[0.76, 0.581, 5.82], [4.452, 4.374, 7.986], [8.65, 3.185, 6.709], [4.056, 0.355, 16.065], [8.836, 4.519, 10.325], [4.683, 7.5, 6.519], [5.706, 1.906, 5.912], [0.191, 9.733, 6.526], [2.17, 0.05, 5.167], [8.631, 1.666, 6.12], [6.521, 6.108, 10.302], [4.985, 6.35, 9.976], [9.533, 9.768, 7.669], [10.799, 2.909, 17.778], [4.379, 6.017, 5.906], [9.264, 5.849, 11.138], [1.183, 1.844, 6.745], [2.768, 8.133, 12.878], [1.029, 4.33, 10.787], [0.426, 2.958, 11.392], [5.341, 3.475, 5.648], [5.591, 10.348, 9.521], [2.438, 5.107, 10.934], [3.704, 10.429, 7.422], [3.813, 7.754, 7.875], [6.917, 9.609, 11.62], [4.339, 10.208, 11.905], [9.352, 4.511, 7.312], [2.787, 3.875, 6.009], [8.502, 6.669, 12.31], [4.206, 8.718, 5.529], [8.479, 3.278, 15.987], [10.152, 10.034, 9.108], [8.594, 6.106, 13.773], [9.27, 3.236, 11.257], [9.028, 8.188, 12.195], [7.197, 1.58, 5.369], [6.886, 6.644, 11.818], [3.585, 3.383, 9.021], [7.187, 4.601, 10.218], [8.646, 0.603, 7.362], [3.586, 3.967, 10.527], [1.56, 3.396, 6.956], [2.054, 3.38, 8.502], [3.696, 7.277, 9.475], [9.657, 4.328, 15.55], [2.77, 9.366, 11.782], [5.724, 0.147, 11.139], [3.608, 8.496, 10.473], [7.62, 7.162, 7.668], [9.89, 1.242, 5.126], [4.726, 0.668, 8.452], [8.424, 9.662, 12.272], [8.301, 8.16, 19.111], [8.622, 8.436, 7.665], [0.258, 0.098, 10.485], [7.322, 6.979, 9.221], [3.929, 1.813, 9.314], [2.779, 1.201, 16.588], [9.582, 4.357, 8.909], [0.354, 4.46, 6.677], [9.462, 0.149, 11.515], [4.675, 0.869, 5.192], [4.265, 4.461, 6.361], [0.737, 1.659, 10.45], [3.661, 10.243, 5.797], [2.466, 6.238, 9.757], [8.454, 5.859, 7.084], [1.485, 9.613, 10.737], [5.608, 1.663, 7.529], [6.008, 1.622, 11.654], [6.298, 7.531, 6.781], [2.712, 6.229, 18.492], [7.204, 1.272, 23.527], [10.048, 8.399, 15.085], [5.766, 1.271, 22.001], [5.215, 3.243, 15.642], [11.022, 4.767, 21.997], [6.878, 10.02, 21.714], [9.649, 4.766, 23.465], [4.352, 6.527, 21.522], [11.016, 1.271, 21.998], [9.014, 1.847, 15.32], [5.764, 8.273, 22.007], [4.35, 10.024, 21.519], [8.352, 10.02, 23.099], [9.611, 3.011, 21.514], [4.437, 6.65, 19.438], [8.354, 6.519, 23.099], [8.355, 3.016, 23.097], [6.133, 8.416, 15.592], [4.18, 6.575, 14.928], [4.393, 8.276, 23.479], [1.614, 1.389, 18.379], [7.101, 3.55, 15.071], [9.604, 6.521, 21.514], [4.611, 10.073, 19.434], [9.418, 10.018, 19.306], [1.952, 8.272, 23.526], [5.453, 7.054, 17.721], [3.102, 6.521, 23.104], [9.204, 2.979, 19.248], [6.887, 3.02, 21.706], [10.816, 1.272, 19.901], [5.644, 1.285, 19.859], [4.468, 2.92, 19.373], [1.638, 3.019, 21.706], [7.21, 4.767, 23.527], [1.637, 8.946, 14.464], [2.072, 4.543, 16.124], [5.607, 8.328, 19.931], [3.103, 3.019, 23.1], [5.092, 1.328, 15.262], [3.703, 9.628, 15.035], [1.631, 6.521, 21.713], [4.738, 10.031, 17.332], [1.629, 10.022, 21.713], [9.347, 6.372, 19.428], [3.099, 10.022, 23.103], [9.645, 8.271, 23.469], [3.816, 3.711, 14.295], [7.252, 8.071, 17.268], [4.394, 1.272, 23.475], [4.36, 3.018, 21.518], [4.308, 7.959, 16.329], [6.879, 6.522, 21.715], [1.958, 4.768, 23.526], [11.016, 8.272, 21.999], [5.77, 4.768, 22.002], [8.137, 3.168, 17.518], [2.101, 10.427, 12.949], [3.199, 0.992, 19.438], [9.601, 10.022, 21.512], [5.166, 4.807, 19.847], [8.384, 9.807, 17.136], [7.205, 8.27, 23.529], [10.842, 4.822, 19.774], [0.674, 0.136, 15.097], [1.952, 1.274, 23.528], [8.385, 1.144, 19.345], [1.491, 8.086, 18.237], [5.015, 3.292, 17.506], [4.398, 4.77, 23.471], [9.644, 1.266, 23.472], [2.667, 5.416, 14.4], [0.601, 10.005, 18.031], [8.192, 10.288, 13.741], [7.843, 2.247, 13.053], [1.064, 6.594, 14.408], [2.225, 8.194, 16.356], [3.21, 8.554, 19.094], [10.779, 8.144, 19.873], [5.252, 8.084, 13.238], [1.44, 4.715, 18.019], [0.99, 2.512, 15.196], [10.693, 6.423, 17.643], [3.468, 2.009, 12.476], [2.833, 5.477, 12.414], [9.293, 10.27, 15.461], [9.799, 6.372, 15.412], [2.584, 3.285, 18.828], [8.278, 4.791, 19.569], [0.971, 2.767, 12.856], [8.272, 6.602, 16.69]]}, "run_times": ["melt and quench of 2 cells with the learned potential PET-MAD, 64 runs (164 atoms): 2,154 to 6,388 s each on 4 vCPUs (AMD EPYC, Intel Xeon).", "r²SCAN relaxation, 127 runs (164 atoms): 113 to 1,072 s each on 16 vCPUs (AMD EPYC, Intel Xeon).", "HSE06 single point, 3 runs (164 atoms): 432 to 1,224 s each on 16 vCPUs (AMD EPYC, Intel Xeon)."]}